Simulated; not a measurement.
{"formula": "Sr10Nb5O14N5", "space_group": "C2/m", "property": "Bader charges", "method": {"name": "r²SCAN, with Bader's analysis of the density", "program": "our DFT code", "known_error": "In our tests on over 100 crystals, our DFT code's and VASP's mean charges of an element differed by 0.01 e in the median, and by about 0.3 e at most, in perchlorates, where our DFT code's match a calculation with all the electrons."}, "notes": ["Sites are numbered by element in the order of the structure's list, and are given only where an element's atoms differ by 0.05 e or more.", "A Bader charge is not an oxidation state: in a salt it's usually smaller, and in an alloy it also counts how the atoms share the space.", "Our own script averages the atoms' charges, and gives any maximum of the density on a bond between two like atoms of a non-metal or metalloid to those atoms.", "Electrons between the atoms, as in an electride, count as an atom's unless the density has a maximum there.", "The remaining notes are on the crystal's structure and ground state.", "Without a U, r²SCAN can turn an insulating oxide or halide with moments into a metal.", "r²SCAN can give a metal moments that are too large, or that the real one lacks, and can choose the wrong order."], "values": {"mean_charges_e": {"Sr": 1.57, "Nb": 2.47, "O": -1.4, "N": -1.69}, "charges_of_unlike_sites_e": {"Nb1": 2.64, "Nb2": 2.6, "Nb3": 2.26, "O1": -1.42, "O2": -1.35, "O3": -1.34, "O4": -1.42, "O5": -1.41}, "mean_basin_volumes_Å3": {"Sr": 17.2, "Nb": 10.6, "O": 15.6, "N": 14.0}}, "structure": {"cell": {"a": 12.655, "b": 12.664, "c": 8.964, "beta": 134.35}, "sites": [["Sr", "4g", 0, 0.3566, 0], ["Sr", "8j", 0.0988, 0.144, 0.4015], ["Sr", "8j", 0.2031, 0.353, 0.8015], ["Nb", "2a", 0, 0, 0], ["Nb", "4i", 0.1987, 0, 0.8007], ["Nb", "4i", 0.4003, 0, 0.6019], ["O", "4g", 0, 0.1622, 0], ["O", "4i", 0.0918, 0, 0.8885], ["O", "4i", 0.3065, 0, 0.7053], ["O", "8j", 0.0918, 0.3401, 0.4099], ["O", "8j", 0.2047, 0.1598, 0.7978], ["N", "2c", 0, 0, 0.5], ["N", "4i", 0.2063, 0, 0.2983], ["N", "4i", 0.3965, 0, 0.1095]], "relaxed_in": "r²SCAN", "starting_structure": "a calculated one from the Materials Project"}, "ground_state": {"method": "r²SCAN", "program": "our DFT code", "energy_above_hull_meV_per_atom": 100, "magnetic_order": "ferromagnetic"}, "notes_on_the_results": {"notes": ["The remaining notes are on the crystal's structure and ground state.", "The ground state's Fermi level lies about 1.0 eV above a gap of about 0.6 eV, with 2 electrons between them for every 34 atoms."]}, "run_times": {"this_property": ["Our DFT code, r²SCAN single point with Bader charges (34 atoms, 192 k-points, spin-polarised): 2.0 min on 16 vCPUs (AMD EPYC)."]}}